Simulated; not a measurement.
{"formula": "OsSi", "space_group": "P2_13", "property": "band gap", "method": {"name": "HSE06, without phonons or spin–orbit coupling, but for the values that name the coupling", "program": "dft"}, "notes": ["HSE06's band edges were sought on its k-mesh, at points where the ground state's bands lie at or near their edges, and where its own levels pointed to a narrower gap. So a place that symmetry doesn't fix is usually taken from those bands, and is only rough.", "The change that spin–orbit coupling makes to the gap is from HSE06 made self-consistent with it.", "Coordinates of k are in the reciprocal axes of the conventional cell."], "structure": {"cell": {"a": 4.758}, "sites": [["Os", "4a", 0.1264, 0.1264, 0.1264], ["Si", "4a", 0.4145, 0.4145, 0.4145]], "relaxed_in": "r²SCAN", "starting_structure": "a measured one from the Crystallography Open Database"}, "values": {"band_gap_eV": 1.14, "gap_type": "indirect", "valence_top_at": "near k = (0.29, 0, 0)", "conduction_bottom_at": "near k = (0.4, 0.04, 0)", "least_direct_gap_eV": 1.19, "least_direct_gap_at": "near k = (0.35, 0, 0)", "band_gap_with_spin_orbit_eV": 0.77, "least_direct_gap_with_spin_orbit_eV": 0.83}, "measured": ["Measured: band gap 0.34 eV (direct).", "Measured: band gap 0.34 eV (cubic FeSi type, 300 K).", "Measured: band gap 0.34 eV (cubic)."], "ground_state": {"method": "r²SCAN", "program": "dft", "energy_above_hull_meV_per_atom": 0, "band_gap_eV": 0.61, "band_gap_with_spin_orbit_eV": 0.29, "magnetic_order": "none"}, "notes_on_the_results": {"notes": ["At their nearest, the two edges' k-points lie 0.15 Å⁻¹ apart."], "on_the_method": {"known_error": "In our tests on 13 compounds of Ru, Rh or Os without moments, to which it gave under 2.3 eV, HSE06's gap was always wider than the measured one, by 0.35 eV on average."}}, "run_times": {"this_property": ["HSE06 single point with band energies, 2 runs (8 atoms): 7 s (32 k-points, bands at 4 k-points) and 14 s (128 k-points, bands at 3 k-points) on 16 vCPUs (AMD EPYC).", "HSE06+SOC single point with band energies (8 atoms, 32 k-points, bands at 4 k-points): 50 s on 16 vCPUs (AMD EPYC).", "Together these used 19 vCPU-minutes."]}}